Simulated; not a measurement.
{"formula": "PbMo2O5(SeO3)2", "space_group": "P-1", "property": "electronic permittivity and Born charges", "method": {"name": "HSE06 perturbation theory, with the ions held, on the structure from r²SCAN+rVV10", "program": "dft", "known_error": "In our tests of HSE06 on 19 crystals without moments, the electronic permittivity was typically 2% from the measured one, and at worst 35% too low."}, "notes": ["The indices and the reflectance, at normal incidence, hold well below the gap and above the vibrations, and the polarisability is by Clausius and Mossotti's relation. A single permittivity is a mean over directions, and the single index and the reflectance follow from the mean electronic permittivity. The principal indices are listed lowest first, and the birefringence is their spread.", "Tensors have x along a and y in the plane of a and b, and a Born tensor is that of the atom at its site's listed position, with a row for each direction of the field. An element's sites are numbered in the structure's order.", "The structure's stability wasn't tested in HSE06.", "The values leave out spin–orbit coupling.", "The remaining notes are on the crystal's structure and ground state.", "The gap in r²SCAN+rVV10 is typically 20 to 30% too narrow, by our tests."], "caution": "Some of these results are doubtful; see the notes after them.", "values": {"electronic_permittivity": 4.05, "refractive_index": 2.01, "principal_refractive_indices": [1.828, 2.041, 2.154], "birefringence": 0.327, "reflectance_below_the_gap": 0.113, "electronic_polarisability_Å3_per_formula_unit": 28.0, "electronic_permittivity_tensor": [[3.63, 0.33, 0.27], [0.33, 4.47, -0.28], [0.27, -0.28, 4.05]], "born_charges_e": [{"site": "Pb", "mean": 3.63, "tensor": [[2.87, 0.73, 0.73], [0.53, 3.68, 0.04], [1.02, 0.18, 4.35]]}, {"site": "Mo1", "mean": 5.8, "tensor": [[4.25, 0.67, 0.18], [0.83, 7.68, -1.32], [0.04, -1.0, 5.48]]}, {"site": "Mo2", "mean": 5.87, "tensor": [[5.01, 0.84, 0.22], [0.77, 7.29, -1.74], [0.48, -1.42, 5.32]]}, {"site": "Se1", "mean": 3.47, "tensor": [[3.74, 0.56, 0.99], [0.23, 3.78, 0.08], [0.59, -0.27, 2.89]]}, {"site": "Se2", "mean": 2.89, "tensor": [[1.75, 0.38, 0.37], [0.83, 3.3, 0.18], [0.23, 0.04, 3.63]]}, {"site": "O1", "mean": -2.16, "tensor": [[-3.45, 0.06, -0.25], [-0.38, -1.29, -0.54], [-0.72, -0.29, -1.74]]}, {"site": "O2", "mean": -2.07, "tensor": [[-1.73, -0.09, -0.59], [0.32, -1.9, -1.11], [0.21, -1.08, -2.59]]}, {"site": "O3", "mean": -2.17, "tensor": [[-1.06, -1.1, 0.28], [-0.55, -3.65, 0.66], [0.32, 0.79, -1.81]]}, {"site": "O4", "mean": -2.04, "tensor": [[-1.31, -0.36, -0.1], [-1.04, -3.59, 1.14], [-0.21, 0.82, -1.22]]}, {"site": "O5", "mean": -1.94, "tensor": [[-0.98, -0.21, -0.12], [-0.4, -2.04, 0.64], [0.44, 0.28, -2.79]]}, {"site": "O6", "mean": -1.74, "tensor": [[-1.36, -0.02, -0.25], [0.25, -2.07, 0.63], [-0.97, 1.06, -1.8]]}, {"site": "O7", "mean": -2.92, "tensor": [[-0.77, -0.61, 0.35], [-0.81, -5.6, 3.01], [0.49, 3.03, -2.39]]}, {"site": "O8", "mean": -1.68, "tensor": [[-1.26, -0.5, -1.01], [-0.46, -1.08, -0.5], [-1.11, -0.78, -2.7]]}, {"site": "O9", "mean": -1.77, "tensor": [[-1.55, -0.52, -1.13], [-0.27, -1.05, -0.29], [-1.22, -0.67, -2.72]]}, {"site": "O10", "mean": -1.6, "tensor": [[-1.02, 0.53, 0.36], [0.65, -2.47, -0.99], [0.42, -0.79, -1.29]]}, {"site": "O11", "mean": -1.57, "tensor": [[-3.12, -0.35, -0.03], [-0.49, -0.97, 0.12], [-0.01, 0.1, -0.63]]}]}, "structure": {"cell": {"a": 7.771, "b": 8.207, "c": 8.835, "alpha": 83.03, "beta": 64.94, "gamma": 66.02}, "sites": [["Pb", "2i", 0.0826, 0.2223, 0.4711], ["Mo", "2i", 0.2259, 0.9652, 0.0466], ["Mo", "2i", 0.2331, 0.3721, 0.8038], ["Se", "2i", 0.2545, 0.5534, 0.1451], ["Se", "2i", 0.2686, 0.767, 0.6843], ["O", "2i", 0.0966, 0.5218, 0.0675], ["O", "2i", 0.105, 0.9036, 0.8692], ["O", "2i", 0.1181, 0.7823, 0.1911], ["O", "2i", 0.1393, 0.6276, 0.7197], ["O", "2i", 0.167, 0.4921, 0.3409], ["O", "2i", 0.1862, 0.889, 0.5458], ["O", "2i", 0.2347, 0.1685, 0.9246], ["O", "2i", 0.2704, 0.0201, 0.2031], ["O", "2i", 0.2879, 0.2798, 0.6161], ["O", "2i", 0.4522, 0.7993, 0.9225], ["O", "2i", 0.4551, 0.3883, 0.7818]], "relaxed_in": "r²SCAN+rVV10", "starting_structure": "a measured one from the Crystallography Open Database"}, "ground_state": {"method": "r²SCAN+rVV10", "program": "dft", "energy_above_hull_meV_per_atom": 3, "magnetic_order": "none"}, "notes_on_the_results": {"notes": ["Those differ slightly, which adds to the error of any difference between the runs, and can by itself fail a check.", "The field's k-mesh was a little too coarse. So HSE06's response is corrected by two thirds of the change that r²SCAN shows from that mesh to a converged one, since HSE06's electronic permittivity changed by about that share in our tests. Uncorrected, the mean electronic permittivity is 4.01.", "Light that passes straight through the layers has indices of 2.040 and 2.154, which differ by 0.114."]}, "run_times": {"this_property": ["HSE06 single point (32 atoms, 12 k-points): 32 s on 16 vCPUs (Intel Xeon).", "HSE06 DFPT permittivity and Born charges with their ground state (32 atoms, 12 k-points): 23 min on 32 vCPUs (Intel Xeon).", "r²SCAN DFPT permittivity and Born charges with their ground state (32 atoms, 12 k-points): 4.3 min on 16 vCPUs (Intel Xeon).", "r²SCAN DFPT permittivity and Born charges with their ground state (32 atoms, 36 k-points, further k-points of its own for the field's response): 67 s on 16 vCPUs (Intel Xeon).", "Together these used 14 vCPU-hours."]}}